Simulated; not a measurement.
{"formula": "CoTeO4", "space_group": "P2/m", "property": "band gap", "method": {"name": "HSE06, without phonons or spin–orbit coupling, but for the values that name the coupling", "program": "dft", "known_error": "In our tests on 44 magnetic insulators of 3d metals, HSE06 missed the measured gap, mostly an edge of absorption, by 0.7 eV on average, and was usually too wide."}, "notes": ["Whether the gap is direct is judged in the zone of the magnetic cell, which is twice as large as the crystal's primitive cell and folds its bands.", "That is with the moments along c, and is only an estimate, since a magnet's band edges may be other states in the two methods.", "The remaining notes are on the crystal's structure and ground state.", "r²SCAN+U+rVV10 can choose the wrong magnetic order, or give one to a crystal that really has none."], "caution": "The crystal's structure or ground state is in some doubt; see the notes after the results.", "structure": {"cell": {"a": 4.703, "b": 3.059, "c": 5.464, "beta": 113.61}, "sites": [["Co", "1a", 0, 0, 0], ["Te", "1f", 0, 0.5, 0.5], ["O", "2m", 0.2501, 0, 0.7181], ["O", "2n", 0.197, 0.5, 0.2611]], "relaxed_in": "r²SCAN+U+rVV10 (U = 2.3 eV on Co)", "starting_structure": "a calculated one from the Alexandria database"}, "values": {"band_gap_eV": 2.28, "gap_type": "direct", "least_direct_gap_eV": 2.28, "band_gap_with_spin_orbit_eV": 2.28, "sizes_of_the_largest_moments_within_atomic_spheres_μB": {"Co": 2.62}}, "measured": ["Measured on CoTeO4 (dirutile-type monoclinic, P21/c): band gap 2.42 eV (optical absorption spectroscopy)."], "ground_state": {"method": "r²SCAN+U+rVV10", "program": "dft", "energy_above_hull_meV_per_atom": 154, "band_gap_eV": 1.24, "band_gap_with_spin_orbit_eV": 1.24, "magnetic_order": "antiferromagnetic"}, "notes_on_the_results": {"notes": ["Spin–orbit coupling doesn't change the gap in r²SCAN+U+rVV10 on this structure, and so is taken not to change HSE06's.", "The remaining notes are on the crystal's structure and ground state.", "The crystal lies 154 meV per atom above another structure of this formula, one from the Materials Project in space group P2_1/c."]}, "run_times": {"this_property": ["HSE06 single point with band energies (12 atoms, 70 k-points, bands at 6 k-points, spin-polarised): 26 s on 16 vCPUs (AMD EPYC)."]}}